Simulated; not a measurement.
{"material": "ZrB₂ on 4H-SiC(000-1)", "family": "contacts to silicon carbide", "design": {"semiconductor": "4H-SiC", "face": "(000-1)", "contact": "ZrB2"}, "name": "ZrB₂ on 4H-SiC(000-1)", "semiconductor": "4H-SiC", "semiconductor_face": "(000-1)", "contact": "ZrB2", "contact_structure": "AlB₂ type", "contact_space_group": "P6/mmm", "spin": "none, so any magnetic order is left out", "terminating_element": null, "segregated_element": null, "method": "Periodic cells of alternating semiconductor and contact, each with two interfaces and its own orientation of the contact, which takes the strain. The learned potential PET-MAD chose each cell's endings and arrangement. Our DFT code then relaxed all but the semiconductor's middle in r²SCAN (PAW, 480 eV). A barrier joins r²SCAN's Fermi level to the bulk's HSE06 band edges through the electrostatic potential in that middle, with spin–orbit coupling in the valence edge. It is the named face's, and the interface energy is the mean of that face's and the opposite one's. The interface energy is against the bulk semiconductor and the strained contact, whose strain energy is the learned potential's, at the chemical potentials given, which are in the middle of any range that is left free, and against the pure element for any added atoms. That with no reservoir has each cell at the potentials that favour it least, of those that the two crystals allow. A relaxation has settled once its forces are under 0.12 eV/Å and the next step promises under 0.03 eV, or once they are under 0.35 eV/Å and two steps have gained under 0.03 eV.", "check_against_measurements": {"summary": "This method failed its comparison with measurements on such contacts. Against 8 published barriers of cleanly laid or reacted contacts on bare 6H-SiC, it was 0.39 eV off (root mean square), and 0.18 eV too high on average. Seven more, on oxygen-covered 3C-SiC, were 0.71 eV too low. Over all 15, the difference between two contacts was 0.51 eV off, which is worse than the 0.41 eV of predicting none, and had the right sign in only 12 of 23 pairs that differ by 0.2 eV or more. Most compounds, and interface energies, are unchecked. The calculated gaps are 0.11 to 0.14 eV under the measured ones in Hara's thesis (Kyoto University). So these values are this method's, and aren't known to be a real contact's.", "properties": {}}, "notes": ["with one cell, the barrier is that of the arrangement found, and another search could give a different one", "on this polar face the barrier is rough, as the potential's slope in the semiconductor's middle is followed in a straight line to the face", "every interface is clean and at 0 K; the search lets the outer 3 to 4 Å of each crystal mix, which for a reactive metal can take up most or all of the contact, as that may be only 11 Å thick", "the search is short and can miss the lowest arrangement, and the barriers have no image lowering or band bending", "the k-mesh is shifted to leave out the zone's centre, so states at a band's very edge aren't sampled; a negative barrier means that the Fermi level lies in the band, and its size is rough", "VASP supplied the band edges' small steps from the k-mesh to the true extrema, and the spin–orbit shift", "the search could add or remove outer atoms, so the element that meets the contact needn't be the one that usually ends this face"], "electron_barrier_eV": 0.54, "hole_barrier_eV": 2.59, "hse06_band_gap_eV": 3.14, "interface_energy_J_per_m2": 1.42, "interface_energy_with_no_reservoir_J_per_m2": 2.99, "values_are": "means over the cells", "cells_without_a_result": 0, "barrier_standard_error_eV": 0.27, "barrier_standard_error_is": "from the 0.27 eV by which such a contact's cells usually scatter", "chemical_potentials_against_the_elements_eV": {"Si": -0.36, "C": -0.36, "Zr": -1.6, "B": -0.8}, "cells": [{"contact_face": "(0001)", "contact_strains_percent": [-2.9, -2.9], "area_angstrom2": 24.6, "formula": "C27B24Si27Zr15", "electron_barrier_eV": 0.54, "hole_barrier_eV": 2.59, "interface_energy_J_per_m2": 1.42, "rough_electron_barrier_at_the_opposite_face_eV": 1.16, "k_mesh": [6, 6, 1], "largest_force_eV_per_angstrom": 0.044, "relaxation_settled": true, "thickest_mixed_layer_angstrom": 0.0, "contact_atoms": 39, "contact_atoms_over_3.6_angstrom_from_the_semiconductors": 30, "structure_from_the_learned_potential": {"lattice_angstrom": [[4.614, 2.664, 0.0], [-4.614, 2.664, 0.0], [1.538, 0.886, 39.121]], "species": ["B", "B", "B", "B", "B", "B", "Zr", "Zr", "Zr", "Si", "Si", "Si", "C", "C", "C", "Si", "Si", "Si", "C", "C", "C", "Si", "Si", "Si", "C", "C", "C", "Si", "Si", "Si", "C", "C", "C", "Si", "Si", "Si", "C", "C", "C", "Si", "Si", "Si", "C", "C", "C", "Si", "Si", "Si", "C", "C", "C", "Si", "Si", "Si", "C", "C", "C", "Si", "Si", "Si", "C", "C", "C", "Zr", "Zr", "Zr", "B", "B", "B", "B", "B", "B", "Zr", "Zr", "Zr", "B", "B", "B", "B", "B", "B", "Zr", "Zr", "Zr", "B", "B", "B", "B", "B", "B", "Zr", "Zr", "Zr"], "cartesian_positions_angstrom": [[-4.61, 2.665, -14.294], [1.542, 2.665, -14.294], [-1.534, 2.665, -14.294], [0.004, 1.777, -14.294], [-1.534, 4.441, -14.294], [-3.072, 1.777, -14.294], [-3.072, 3.554, -12.505], [-1.534, 0.891, -12.505], [0.004, 3.554, -12.505], [-1.536, 2.665, -10.355], [1.54, 2.665, -10.355], [0.002, 5.329, -10.355], [-3.075, 3.552, -9.772], [-1.537, 0.889, -9.771], [0.001, 3.553, -9.772], [3.077, 3.555, -7.862], [-3.075, 3.555, -7.863], [0.001, 3.555, -7.863], [0.001, 1.779, -7.261], [1.538, 4.443, -7.262], [-1.538, 4.443, -7.262], [0.0, 1.779, -5.349], [1.538, 4.443, -5.349], [-1.537, 4.443, -5.349], [1.538, 0.891, -4.73], [-1.538, 0.891, -4.73], [0.001, 3.554, -4.73], [1.538, 0.888, -2.832], [-1.538, 0.888, -2.832], [0.0, 3.552, -2.832], [-1.538, 2.664, -2.209], [0.0, 0.0, -2.209], [1.538, 2.664, -2.209], [-1.538, 2.664, -0.315], [0.0, 0.0, -0.315], [1.538, 2.664, -0.315], [1.538, 0.888, 0.315], [-1.538, 0.888, 0.315], [0.0, 3.552, 0.315], [1.538, 0.888, 2.203], [-1.538, 0.888, 2.203], [0.0, 3.552, 2.203], [0.0, 1.776, 2.826], [1.538, 4.44, 2.826], [-1.538, 4.44, 2.826], [-0.0, 1.775, 4.717], [1.538, 4.439, 4.717], [-1.538, 4.439, 4.717], [1.538, 0.887, 5.355], [-1.538, 0.887, 5.356], [-0.0, 3.551, 5.356], [-1.538, 0.885, 7.231], [-0.0, 3.549, 7.231], [1.538, 0.885, 7.231], [-1.538, 2.66, 7.865], [1.538, 2.66, 7.865], [0.0, -0.003, 7.865], [-1.537, 2.662, 9.745], [1.539, 2.662, 9.745], [0.001, -0.002, 9.745], [-1.537, 0.886, 10.409], [0.001, 3.55, 10.409], [1.539, 0.886, 10.409], [-1.537, 4.437, 12.213], [0.001, 1.773, 12.213], [-3.075, 1.773, 12.213], [0.001, 3.548, 13.959], [-1.536, 0.884, 13.959], [-3.074, 3.548, 13.959], [-4.612, 2.66, 13.969], [-1.536, 2.66, 13.969], [1.54, 2.66, 13.969], [0.002, 1.773, 15.764], [-3.073, 1.773, 15.764], [-1.535, 4.437, 15.764], [-4.611, 2.661, 17.584], [1.541, 2.661, 17.584], [-1.535, 2.661, 17.584], [-1.535, 0.885, 17.582], [0.003, 3.549, 17.582], [-3.073, 3.549, 17.582], [0.003, 1.774, 19.397], [-3.072, 1.774, 19.397], [-1.535, 4.438, 19.397], [-4.61, 2.663, 21.211], [1.541, 2.663, 21.211], [-1.534, 2.663, 21.211], [-1.535, 0.886, 21.212], [0.003, 3.55, 21.212], [-3.072, 3.55, 21.212], [0.004, 1.776, 23.024], [-3.072, 1.776, 23.024], [-1.534, 4.439, 23.024]]}, "structure_relaxed_in_r2scan": {"lattice_angstrom": [[4.614, 2.664, 0.0], [-4.614, 2.664, 0.0], [1.543, 0.886, 39.182]], "species": ["B", "B", "B", "B", "B", "B", "Zr", "Zr", "Zr", "Si", "Si", "Si", "C", "C", "C", "Si", "Si", "Si", "C", "C", "C", "Si", "Si", "Si", "C", "C", "C", "Si", "Si", "Si", "C", "C", "C", "Si", "Si", "Si", "C", "C", "C", "Si", "Si", "Si", "C", "C", "C", "Si", "Si", "Si", "C", "C", "C", "Si", "Si", "Si", "C", "C", "C", "Si", "Si", "Si", "C", "C", "C", "Zr", "Zr", "Zr", "B", "B", "B", "B", "B", "B", "Zr", "Zr", "Zr", "B", "B", "B", "B", "B", "B", "Zr", "Zr", "Zr", "B", "B", "B", "B", "B", "B", "Zr", "Zr", "Zr"], "cartesian_positions_angstrom": [[-4.613, 2.665, -14.379], [1.538, 2.665, -14.379], [-1.537, 2.665, -14.379], [0.0, 1.778, -14.369], [-1.537, 4.441, -14.369], [-3.075, 1.778, -14.369], [-3.075, 3.554, -12.613], [-1.537, 0.89, -12.613], [0.0, 3.554, -12.613], [-1.537, 2.664, -10.387], [1.539, 2.664, -10.387], [0.001, 5.328, -10.387], [-3.075, 3.553, -9.748], [-1.537, 0.889, -9.748], [0.001, 3.552, -9.748], [3.077, 3.552, -7.871], [-3.074, 3.552, -7.871], [0.001, 3.552, -7.871], [0.001, 1.776, -7.245], [1.539, 4.44, -7.245], [-1.537, 4.44, -7.245], [0.0, 1.776, -5.353], [1.538, 4.44, -5.353], [-1.538, 4.44, -5.353], [1.538, 0.888, -4.717], [-1.538, 0.889, -4.717], [-0.0, 3.552, -4.717], [1.538, 0.888, -2.832], [-1.538, 0.888, -2.832], [0.0, 3.552, -2.832], [-1.538, 2.664, -2.209], [0.0, 0.0, -2.209], [1.538, 2.664, -2.209], [-1.538, 2.664, -0.315], [0.0, 0.0, -0.315], [1.538, 2.664, -0.315], [1.538, 0.888, 0.315], [-1.538, 0.888, 0.315], [0.0, 3.552, 0.315], [1.538, 0.888, 2.203], [-1.538, 0.888, 2.203], [0.0, 3.552, 2.203], [0.0, 1.776, 2.826], [1.538, 4.44, 2.826], [-1.538, 4.44, 2.826], [0.001, 1.776, 4.72], [1.539, 4.439, 4.72], [-1.537, 4.439, 4.72], [1.539, 0.887, 5.354], [-1.536, 0.887, 5.354], [0.001, 3.551, 5.354], [-1.535, 0.888, 7.241], [0.003, 3.552, 7.241], [1.541, 0.888, 7.241], [-1.535, 2.664, 7.864], [1.541, 2.664, 7.864], [0.003, 0.0, 7.864], [-1.534, 2.662, 9.758], [1.542, 2.662, 9.758], [0.004, -0.002, 9.758], [-1.534, 0.887, 10.404], [0.004, 3.55, 10.404], [1.542, 0.886, 10.404], [-1.533, 4.437, 12.213], [0.005, 1.773, 12.213], [-3.071, 1.773, 12.213], [0.005, 3.55, 13.97], [-1.533, 0.886, 13.97], [-3.071, 3.55, 13.97], [-4.609, 2.661, 13.97], [-1.533, 2.661, 13.97], [1.543, 2.661, 13.97], [0.005, 1.774, 15.772], [-3.071, 1.774, 15.772], [-1.533, 4.437, 15.772], [-4.609, 2.662, 17.577], [1.543, 2.662, 17.577], [-1.533, 2.662, 17.577], [-1.533, 0.886, 17.573], [0.005, 3.55, 17.573], [-3.071, 3.55, 17.573], [0.005, 1.773, 19.379], [-3.071, 1.773, 19.379], [-1.533, 4.437, 19.379], [-4.608, 2.663, 21.19], [1.543, 2.663, 21.19], [-1.533, 2.663, 21.19], [-1.533, 0.886, 21.187], [0.005, 3.55, 21.187], [-3.071, 3.55, 21.187], [0.005, 1.774, 22.994], [-3.071, 1.774, 22.994], [-1.533, 4.438, 22.994]]}}], "notes_on_the_results": {"notes": ["the search could add or remove atoms at the chemical potentials given, as if from a reservoir, and the interface energy includes what that gained; had the two crystals been their only source, with pure elements left over, the same cells would give 2.99 J/m², or less if those elements reacted in turn"]}, "run_times": ["structure search with the learned potential PET-MAD, 3 runs (93 to 229 atoms): 464 to 1,313 s each on 16 vCPUs (AMD EPYC).", "r²SCAN relaxation in our DFT code (93 atoms): 119 s on 16 vCPUs (AMD EPYC).", "r²SCAN single point in our DFT code (93 atoms): 106 s on 16 vCPUs (AMD EPYC)."]}